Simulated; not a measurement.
{"material": "amorphous SiO₂/largely crystalline HfO₂ with an oxide layer of 50% Mg and 50% Rb", "family": "dipole layers between amorphous silica and largely crystalline hafnia", "design": {"dopant": "Rb", "codopant": "Mg", "share": 50}, "added_cations_1e14_per_cm2": {"Mg": 3.63, "Rb": 3.63}, "method": "Learned potentials made this structure. NEP89 quenched the two films, and PET-MAD relaxed them, and then, with every mass set to 25 u, melted the middle of the stack at 5000 K, held it at 3200 K for 4.5 ps, cooled it to 1400 K in 9 ps and then to 100 K, and relaxed it. r²SCAN at 500 eV (PAW, Γ point, dipole correction) then relaxed it for up to 12 steps, towards 0.12 eV/Å. Atoms tagged 0 stayed where the potentials put them, and those tagged 2 moved as one body. The undoped stacks' and crystalline oxides' values were calculated beforehand in the DFT code, with the same PAW files. A threshold shift is the vacuum step of a blank, which is the same stack with a layer of HfO₂, less this stack's.", "check_against_measurements": "This method missed its check: for six elements, differences between mean shifts were 0.32 V off, where 0.25 was allowed and predicting no change gives 0.44. That supports a large change's direction, and not its size. The other quantities are unchecked. No measured shift was compared for Rb.", "limits": "There is no silicon channel, gate metal or fixed charge, and the layer was put at the interface by hand. The potentials have no explicit long-range electrostatics. PET-MAD's energies favour large dipoles more than r²SCAN's do, so it probably exaggerates differences between layers. The slab's free faces can set its gap. The melt's height is fixed by an assumed volume for each oxide, which the added thickness mostly repeats.", "note": "This is one small glass. Its step scatters from glass to glass by 0.6 to 1.2 V, depending on the layer, so only the mean of many is a prediction. A state's shares are as the DFT code divides it among the atoms, and another division would give other shares.", "zero_of_the_shifts": "The blank only adds HfO₂ to HfO₂, which should shift nothing, yet its vacuum step lies 0.26 ± 0.05 V from that of the stack with no layer, for an unknown cause. So the zero of these shifts is unsure by about that much, and those from the blank were mostly more negative than the measured ones.", "threshold_shift_of_all_cells_V": {"mean": -1.329, "standard_error": 0.092, "cells": 126, "mean_from_the_stack_with_no_layer": -1.071}, "r2SCAN": {"vacuum_step_hafnia_less_silica_eV": -0.188, "slab_gap_eV": 4.224, "highest_filled_state_shares": {"O": 0.93, "Si": 0.0, "Hf": 0.03, "Rb": 0.01, "Mg": 0.03}, "lowest_empty_state_shares": {"O": 0.68, "Si": 0.19, "Hf": 0.03, "Rb": 0.07, "Mg": 0.03}, "threshold_shift_V": -0.828, "largest_force_left_eV_per_angstrom": 0.105, "dopants": {"Mg": {"effective_coordination_number": 3.71, "oxygen_bond_angstrom": 1.98, "share_of_its_oxygens_on_Si": 0.69, "share_of_its_oxygens_on_Hf": 0.31}, "Rb": {"effective_coordination_number": 6.32, "oxygen_bond_angstrom": 3.025, "share_of_its_oxygens_on_Si": 0.65, "share_of_its_oxygens_on_Hf": 0.42}}, "Si_O_Si_bridges": 43, "oxygens_on_one_Si": 10, "O_O_bonds": 0}, "structure_from_the_learned_potentials": {"cell_angstrom": [10.5, 10.5, 29.0], "elements": "O Si O O O Si Si Si Si O O Si O O O O Si O O O O O O Si O Si O O O O O Si O O O O Si O O Si O O Si O Si Si O O O Si Si Si Si O Si Si O Si O O O Si Si O O O O O O O O O O Hf O O O Hf Hf Hf O O O Hf O O O O Hf Hf Hf Hf O Hf Hf O O O O O Hf Hf O O O Hf Hf Hf O O O O O O O Hf O O O O O O O Hf O O Hf Hf Hf O O Hf O O O O Hf O O O O O O Hf Rb Mg O Rb Rb O Mg Mg O O Mg O O Rb", "tags": "10011101111111000001100011010111011110101011100001010001110100000111000122221112212121111111212211222121222122221112111221121212211122112211221211111111111111", "positions_angstrom": [[2.592, 7.288, 12.922], [4.524, 10.298, 5.982], [1.972, 4.996, 6.528], [3.26, 10.486, 10.005], [3.509, 3.897, 13.271], [4.233, 2.909, 12.285], [3.104, 3.962, 7.098], [9.941, 6.359, 12.269], [5.697, 9.212, 11.251], [1.131, 8.228, 10.567], [8.487, 6.465, 13.053], [1.524, 8.245, 12.189], [4.365, 3.464, 10.747], [7.412, 3.32, 10.689], [4.598, 0.019, 7.62], [3.506, 0.895, 5.318], [0.924, 6.164, 6.993], [7.426, 4.479, 6.375], [9.435, 8.549, 8.692], [0.289, 5.138, 12.781], [6.701, 10.438, 11.317], [1.912, 10.171, 6.923], [0.801, 6.593, 8.562], [9.848, 1.529, 6.326], [0.095, 7.768, 12.911], [7.388, 5.324, 13.618], [3.828, 8.836, 5.758], [8.402, 1.6, 12.234], [4.62, 3.964, 6.431], [2.164, 3.514, 16.279], [4.496, 6.066, 10.557], [10.494, 7.55, 9.597], [3.237, 8.404, 8.276], [5.79, 2.426, 12.671], [4.432, 9.629, 12.161], [3.992, 5.561, 15.576], [3.191, 0.041, 11.648], [7.57, 10.186, 7.575], [7.977, 3.863, 13.235], [2.565, 8.672, 6.802], [8.817, 9.602, 12.615], [9.697, 3.078, 6.733], [7.308, 2.795, 12.221], [6.232, 7.814, 11.796], [5.893, 6.306, 11.315], [2.15, 1.126, 6.201], [9.974, 0.565, 7.639], [9.91, 5.659, 6.609], [6.497, 2.114, 6.962], [3.545, 4.76, 10.152], [7.138, 0.727, 6.391], [8.293, 0.121, 11.547], [8.919, 4.444, 7.081], [8.658, 4.427, 8.699], [4.135, 9.626, 8.904], [7.304, 4.478, 9.592], [5.371, 8.983, 9.682], [3.673, 4.14, 16.272], [6.092, 4.233, 8.577], [1.883, 9.848, 12.354], [2.488, 2.455, 7.097], [8.942, 10.105, 8.457], [6.124, 3.7, 7.034], [1.508, 7.546, 6.319], [8.492, 1.073, 5.547], [7.093, 5.891, 10.306], [8.895, 0.2, 9.999], [9.695, 6.599, 10.668], [3.309, 4.565, 8.563], [6.03, 0.002, 5.446], [0.724, 1.404, 5.469], [2.138, 4.922, 10.828], [3.537, 2.779, 21.864], [5.287, 3.896, 22.145], [0.041, 5.306, 21.663], [5.281, 5.267, 23.614], [5.332, 1.452, 19.78], [7.031, 0.294, 19.558], [7.054, 5.646, 19.471], [7.04, 1.313, 23.254], [7.038, 0.056, 21.672], [8.713, 9.406, 19.946], [1.786, 0.016, 23.626], [5.364, 2.918, 18.309], [7.035, 8.03, 21.855], [5.3, 9.447, 19.986], [1.782, 9.429, 20.005], [3.524, 9.649, 18.015], [1.934, 8.315, 18.101], [3.5, 0.419, 19.583], [0.016, 5.455, 19.598], [1.668, 2.873, 18.246], [3.526, 5.307, 21.663], [8.752, 2.868, 18.457], [8.791, 3.894, 22.148], [8.784, 5.269, 23.615], [3.492, 1.911, 18.163], [10.447, 1.669, 17.881], [8.793, 0.017, 23.624], [5.288, 0.017, 23.628], [5.285, 9.147, 22.155], [3.582, 5.663, 19.55], [3.534, 0.055, 21.671], [4.943, 3.124, 16.254], [0.04, 2.78, 21.866], [3.531, 6.558, 23.248], [1.788, 3.897, 22.151], [10.497, 0.184, 19.526], [0.039, 0.057, 21.667], [0.034, 8.031, 21.858], [5.291, 2.46, 23.674], [1.78, 7.71, 23.678], [7.104, 4.224, 18.08], [5.34, 6.733, 19.779], [6.972, 9.559, 17.924], [3.539, 1.31, 23.254], [10.495, 9.25, 18.036], [10.409, 4.204, 18.035], [5.051, 8.111, 16.122], [1.79, 2.459, 23.682], [5.286, 7.707, 23.676], [3.584, 7.078, 18.106], [8.8, 1.453, 19.862], [7.033, 6.56, 23.244], [8.976, 6.66, 19.098], [7.03, 5.306, 21.659], [5.228, 8.274, 18.198], [8.786, 9.148, 22.151], [0.04, 1.308, 23.255], [5.277, 4.2, 19.987], [1.541, 6.683, 19.341], [8.571, 8.318, 17.823], [7.042, 2.78, 21.861], [8.781, 7.709, 23.675], [8.86, 8.313, 15.896], [1.824, 4.155, 19.924], [1.784, 9.148, 22.152], [3.533, 8.03, 21.864], [3.753, 4.454, 17.965], [7.1, 1.728, 17.948], [1.784, 5.268, 23.625], [8.789, 2.46, 23.681], [8.762, 4.19, 20.06], [0.034, 6.561, 23.248], [10.471, 5.526, 15.608], [3.37, 7.412, 15.31], [3.312, 1.531, 12.203], [0.615, 0.0, 15.394], [0.179, 3.044, 10.586], [7.286, 5.58, 15.146], [8.843, 8.285, 13.975], [2.287, 5.287, 12.704], [6.853, 6.957, 17.802], [1.656, 1.413, 19.741], [5.869, 6.306, 16.114], [6.039, 5.474, 12.7], [1.761, 8.007, 16.18], [5.776, 0.476, 15.424]]}, "structure_after_r2SCAN": {"cell_angstrom": [10.5, 10.5, 29.0], "elements": "O Si O O O Si Si Si Si O O Si O O O O Si O O O O O O Si O Si O O O O O Si O O O O Si O O Si O O Si O Si Si O O O Si Si Si Si O Si Si O Si O O O Si Si O O O O O O O O O O Hf O O O Hf Hf Hf O O O Hf O O O O Hf Hf Hf Hf O Hf Hf O O O O O Hf Hf O O O Hf Hf Hf O O O O O O O Hf O O O O O O O Hf O O Hf Hf Hf O O Hf O O O O Hf O O O O O O Hf Rb Mg O Rb Rb O Mg Mg O O Mg O O Rb", "tags": "10011101111111000001100011010111011110101011100001010001110100000111000122221112212121111111212211222121222122221112111221121212211122112211221211111111111111", "positions_angstrom": [[2.481, 7.495, 12.833], [4.524, 10.298, 5.982], [1.972, 4.996, 6.528], [3.224, 10.504, 9.947], [3.42, 3.896, 13.233], [4.18, 2.972, 12.222], [3.104, 3.962, 7.098], [9.909, 6.368, 12.216], [5.649, 9.29, 11.278], [1.045, 8.323, 10.493], [8.423, 6.442, 12.938], [1.371, 8.385, 12.107], [4.34, 3.588, 10.724], [7.401, 3.564, 10.781], [4.598, 0.019, 7.62], [3.506, 0.895, 5.318], [0.924, 6.164, 6.993], [7.426, 4.479, 6.375], [9.435, 8.549, 8.692], [0.284, 5.197, 12.781], [6.643, 10.522, 11.358], [1.912, 10.171, 6.923], [0.801, 6.593, 8.562], [9.848, 1.529, 6.326], [-0.033, 7.828, 12.801], [7.239, 5.412, 13.537], [3.828, 8.836, 5.758], [8.353, 1.729, 12.166], [4.62, 3.964, 6.431], [1.69, 3.965, 15.886], [4.498, 6.206, 10.406], [10.465, 7.545, 9.565], [3.237, 8.404, 8.276], [5.725, 2.469, 12.609], [4.343, 9.688, 12.134], [3.438, 5.942, 15.014], [3.116, 0.099, 11.579], [7.57, 10.186, 7.575], [7.821, 3.899, 13.399], [2.565, 8.672, 6.802], [8.848, 9.75, 12.525], [9.697, 3.078, 6.733], [7.242, 2.909, 12.251], [6.2, 7.885, 11.818], [5.888, 6.417, 11.173], [2.15, 1.126, 6.201], [9.974, 0.565, 7.639], [9.91, 5.659, 6.609], [6.497, 2.114, 6.962], [3.526, 4.888, 10.135], [7.138, 0.727, 6.391], [8.241, 0.245, 11.492], [8.919, 4.444, 7.081], [8.658, 4.427, 8.699], [4.135, 9.626, 8.904], [7.3, 4.591, 9.566], [5.376, 9.027, 9.703], [3.216, 4.542, 15.817], [6.092, 4.233, 8.577], [1.752, 9.987, 12.241], [2.488, 2.455, 7.097], [8.942, 10.105, 8.457], [6.124, 3.7, 7.034], [1.508, 7.546, 6.319], [8.492, 1.073, 5.547], [7.08, 6.082, 10.122], [8.824, 0.267, 9.951], [9.69, 6.558, 10.61], [3.309, 4.565, 8.563], [6.03, 0.002, 5.446], [0.724, 1.404, 5.469], [2.166, 5.118, 10.879], [3.006, 3.288, 21.414], [4.757, 4.405, 21.696], [-0.49, 5.815, 21.214], [4.75, 5.776, 23.165], [4.822, 1.943, 19.352], [6.507, 0.776, 19.11], [6.513, 6.111, 19.055], [6.509, 1.822, 22.805], [6.507, 0.565, 21.223], [8.19, 9.894, 19.503], [1.256, 0.526, 23.177], [4.867, 3.402, 17.893], [6.504, 8.539, 21.406], [4.769, 9.943, 19.541], [1.285, 9.924, 19.54], [3.047, 10.167, 17.541], [1.427, 8.85, 17.618], [2.991, 0.91, 19.141], [-0.514, 5.927, 19.165], [1.108, 3.323, 17.824], [2.995, 5.816, 21.214], [8.221, 3.338, 18.02], [8.26, 4.404, 21.699], [8.253, 5.778, 23.166], [2.966, 2.441, 17.773], [9.918, 2.121, 17.436], [8.262, 0.526, 23.175], [4.757, 0.526, 23.179], [4.754, 9.656, 21.706], [3.059, 6.143, 19.082], [3.004, 0.564, 21.222], [4.487, 3.538, 15.84], [-0.491, 3.289, 21.416], [3.0, 7.067, 22.799], [1.257, 4.406, 21.702], [9.974, 0.671, 19.084], [-0.492, 0.566, 21.218], [-0.497, 8.54, 21.409], [4.76, 2.969, 23.225], [1.249, 8.219, 23.229], [6.576, 4.693, 17.665], [4.794, 7.226, 19.355], [6.457, 10.018, 17.487], [3.008, 1.819, 22.805], [9.978, 9.736, 17.61], [9.88, 4.655, 17.612], [4.601, 8.499, 15.698], [1.26, 2.968, 23.232], [4.755, 8.216, 23.227], [3.048, 7.585, 17.672], [8.277, 1.939, 19.425], [6.502, 7.069, 22.795], [8.439, 7.133, 18.739], [6.5, 5.815, 21.21], [4.721, 8.733, 17.785], [8.255, 9.657, 21.702], [-0.491, 1.818, 22.806], [4.739, 4.704, 19.553], [0.941, 7.166, 18.741], [8.062, 8.761, 17.486], [6.511, 3.29, 21.412], [8.25, 8.219, 23.226], [8.46, 8.578, 15.603], [1.323, 4.666, 19.452], [1.253, 9.657, 21.702], [3.002, 8.54, 21.415], [3.387, 5.01, 17.457], [6.583, 2.19, 17.509], [1.254, 5.777, 23.176], [8.258, 2.969, 23.232], [8.231, 4.666, 19.615], [-0.497, 7.071, 22.799], [10.329, 6.129, 15.447], [2.936, 7.873, 14.882], [3.268, 1.597, 12.084], [-0.113, 0.456, 14.94], [0.262, 3.174, 10.688], [6.922, 5.942, 14.953], [8.572, 8.344, 13.74], [2.317, 5.439, 12.813], [6.336, 7.416, 17.419], [1.122, 1.906, 19.318], [5.394, 6.698, 15.726], [6.004, 5.453, 12.464], [1.316, 8.571, 15.691], [5.058, 0.831, 15.161]]}, "run_times": ["melt and quench of 2 cells with the learned potential PET-MAD, 64 runs (158 atoms): 4,064 to 5,571 s each on 4 vCPUs (AMD EPYC).", "r²SCAN relaxation, 126 runs (158 atoms): 115 to 1,168 s each on 16 vCPUs (AMD EPYC, Intel Xeon).", "HSE06 single point, 4 runs (158 atoms): 514 to 966 s each on 16 vCPUs (AMD EPYC, Intel Xeon)."]}